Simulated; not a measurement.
{"formula": "La4Co2Ag5", "space_group": "P2/m", "property": "magnetic moments under pressure", "method": {"name": "r²SCAN, from cells of slightly less and more volume with the shape and atoms relaxed, at 0 K", "program": "dft", "known_error": "In our tests of r²SCAN on three strongly magnetic metals, the net moment's fall with pressure was within 12% of the measured one in two of them, but three times too small in YFe₂, and in 29 crystals whose d ln m/d ln V was 1 or more, another meta-GGA found no magnetic order in half, and typically differed by a factor of two in the rest."}, "notes": ["The remaining notes are on the crystal's structure and ground state.", "r²SCAN puts the magnetic metals Cr, Fe and Co too low in energy beside many of their compounds, so one that has been made can seem unstable, most of all where that element is among its competing phases.", "r²SCAN can give a metal moments that are too large, or that the real one lacks, and can choose the wrong order."], "caution": "Some of these results are doubtful; see the notes after them.", "values": {"log_moment_slope_with_log_volume": 2.61, "hydrostatic_bulk_modulus_GPa": 50.9}, "structure": {"cell": {"a": 7.448, "b": 4.067, "c": 8.718, "beta": 93.34}, "sites": [["La", "2m", 0.2668, 0, 0.592], ["La", "2m", 0.2989, 0, 0.1527], ["Co", "2n", 0.4376, 0.5, 0.3784], ["Ag", "1b", 0, 0.5, 0], ["Ag", "2n", 0.0596, 0.5, 0.3382], ["Ag", "2n", 0.3488, 0.5, 0.8712]], "relaxed_in": "r²SCAN", "starting_structure": "a calculated one from the Alexandria database"}, "ground_state": {"method": "r²SCAN", "program": "dft", "energy_above_hull_meV_per_atom": 97, "magnetic_order": "ferromagnetic", "kind_of_order_is_decided_in_this_method": false}, "notes_on_the_results": {"notes": ["With 2% less and more volume (steps of 0.02 in ln V), and the shape and atoms relaxed, in the same magnetic order, the pressure changes by +1.07 and −0.96 GPa, which is a bulk modulus of 50.9 GPa. Each 1% of volume changes a by 0.38%, b by 0.46% and c by 0.13%, and the angles too.", "The integral of the spin density's size, which is 0.39 μB per atom, changes by −5.40% when squeezed and by +5.05% when stretched, so d ln m/d ln V is 2.61. The net moment changes by −0.085 and +0.101 μB per formula unit.", "Its elastic constants give a hydrostatic bulk modulus of 48.3 GPa instead, so the modulus and any slopes are rough.", "The remaining notes are on the crystal's structure and ground state.", "The magnetic order is undecided, since the lowest states are too close to rank with confidence."]}, "run_times": {"this_property": ["r²SCAN relaxation in a fixed cell, 7 runs (11 atoms, 336 k-points, spin-polarised): from 84 s (3 steps) to 2.7 min (4 steps) on 16 vCPUs (Intel Xeon), summing to 15 min."]}}